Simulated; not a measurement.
{"formula": "LaMg5Pt2", "space_group": "Immm", "property": "plasma frequency and Fermi velocity", "method": {"name": "r²SCAN", "program": "The DFT code and BoltzTraP2 26.3.1", "known_error": "In our tests on 28 metals, its plasma frequencies missed the measured ones by 13% in the median and were mostly too high, most of all in the magnets Fe and FeSn, at 1.7 and 2.6 times the measured."}, "notes": ["BoltzTraP2 interpolated the bands from 1362 irreducible k-points. The sums over the Fermi surface are at 300 K, without spin–orbit coupling. The plasma frequency is Drude's, unscreened. All electrons are taken to have one mean free path λ, which isn't calculated. Correlations that make electrons heavier are left out."], "values": {"plasma_frequency_eV": 4.78, "rms_fermi_velocity_1e5_m_per_s": 6.28, "resistivity_times_mean_free_path_1e-16_ohm_m2": 14.5, "lowest_plasma_frequency_eV": 4.28, "highest_plasma_frequency_eV": 5.21, "resistivity_times_mean_free_path_along_best_axis_1e-16_ohm_m2": 11.8, "resistivity_times_mean_free_path_along_worst_axis_1e-16_ohm_m2": 19.0}, "structure": {"cell": {"a": 4.227, "b": 8.253, "c": 9.994}, "sites": [["La", "2a", 0, 0, 0], ["Mg", "2d", 0.5, 0, 0.5], ["Mg", "8l", 0, 0.1823, 0.3348], ["Pt", "4j", 0.5, 0, 0.2325]], "relaxed_in": "r²SCAN", "starting_structure": "a calculated one from the Alexandria database"}, "ground_state": {"method": "r²SCAN", "program": "dft", "energy_above_hull_meV_per_atom": 13, "magnetic_order": "none"}, "notes_on_the_results": {"notes": ["The plasma frequency is 5.21 eV along a, 4.82 along c and 4.28 along b, with a root mean square of 4.78. On their own k-mesh, these sums have 0.48 states per eV and atom at the Fermi level.", "The resistivity times λ is 11.8 × 10⁻¹⁶ Ω m² along a, 14.3 along c and 19.0 along b, with a harmonic mean of 14.5."]}, "run_times": {"this_property": ["r²SCAN single point with band energies (8 atoms, 288 k-points, bands at 78 k-points): 16 s on 4 vCPUs (AMD EPYC).", "r²SCAN single point with band energies, 6 runs (8 atoms, 288 k-points): from 9 s (bands at 192 k-points) to 19 s (bands at 1,362 k-points) on 16 vCPUs (AMD EPYC), summing to 86 s.", "BoltzTraP2, band interpolation and Boltzmann transport, 4 runs (8 atoms, 6 bands): from 7 s (78 irreducible k-points) to 14 s (1,362 irreducible k-points) on 4 vCPUs (AMD EPYC), summing to 38 s.", "Together these used 27 vCPU-minutes."]}}